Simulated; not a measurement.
{"series": "Capture at the levels of Mg_Ga in β-Ga₂O₃", "what_changes": "the charge", "about": "These values are gathered from the members' own records, and the series may have further members that aren't given here. A pair of members is compared in the methods that have both. The methods disagree on it if two put it in opposite orders, each by more than any stated margin, and it's otherwise too close to tell if one is within that margin. Signs are counted likewise. A percentage is null where the mean size is within the margin. Agreement between methods doesn't show that they're right.", "quantities": [{"quantity": "the level above the valence band, in eV", "methods_and_checks": ["DFT, in supercells of 120 to 224 sites, with the screened hybrid HSE06, r²SCAN with 1/ε∞ of exact exchange (DD-r²SCAN), the middle-range hybrid HISS and plain r²SCAN. Each has its own band edges and its own curves, along the line between the two charges' minima. A small v is a vacancy. HSE06's levels passed their lab check, missing 55 measured ones, mostly in Si, Ge and GaN, by 0.13 eV on average (10% of the gap), while HISS's and r²SCAN's failed it. HSE06's differences within a host missed by 0.14 eV, nearly their own mean size, its only three in oxides were about 0.4 eV too shallow, and no gate oxide or silicon nitride was checked."], "members": [{"member": "(+1/0)", "note": "It lies on site 2 of Ga's 2 kinds (6 O at a mean 2.00 Å in the crystal). Its own record has further notes."}, {"member": "(0/-1)", "note": "It lies on site 2 of Ga's 2 kinds (6 O at a mean 2.00 Å in the crystal). Its own record has further notes.", "HSE06": 0.79, "DD-r²SCAN": 1.6, "HISS": 1.43, "r²SCAN": 0.23}]}, {"quantity": "the mean of the two charges' relaxation energies, in eV", "methods_and_checks": ["DFT, in supercells of 120 to 224 sites, with the screened hybrid HSE06, r²SCAN with 1/ε∞ of exact exchange (DD-r²SCAN), the middle-range hybrid HISS and plain r²SCAN. Each has its own band edges and its own curves, along the line between the two charges' minima. A small v is a vacancy. These missed their lab check: 20 in HSE06, mostly in GaN, were too large by 0.17 eV on average (53% of their mean), as an offset and not a factor, though changes within a host were good to 28%."], "members": [{"member": "(+1/0)", "note": "It lies on site 2 of Ga's 2 kinds (6 O at a mean 2.00 Å in the crystal). Its own record has further notes. HSE06's and DD-r²SCAN's rest on an extended curve."}, {"member": "(0/-1)", "note": "It lies on site 2 of Ga's 2 kinds (6 O at a mean 2.00 Å in the crystal). Its own record has further notes. HSE06's and r²SCAN's rest on an extended curve.", "DD-r²SCAN": 1.34, "HISS": 1.45, "r²SCAN": 0.42}]}, {"quantity": "the classical barrier to capturing an electron, in eV, where the level is in the gap and the curves give one under 2.5", "methods_and_checks": ["DFT, in supercells of 120 to 224 sites, with the screened hybrid HSE06, r²SCAN with 1/ε∞ of exact exchange (DD-r²SCAN), the middle-range hybrid HISS and plain r²SCAN. Each has its own band edges and its own curves, along the line between the two charges' minima. A small v is a vacancy. These missed their lab check: half of 16 in HSE06 were 0.12 to 2.3 eV where the measured activation energy is under 0.09, so a high one doesn't show that the real capture is slow."], "members": [{"member": "(+1/0)", "note": "It lies on site 2 of Ga's 2 kinds (6 O at a mean 2.00 Å in the crystal). Its own record has further notes. HSE06's is 1.5 to over 2.5, by where the extension begins. DD-r²SCAN's and HISS's rest on an extended curve. In HSE06 the range of the electron's barrier includes an extension from a point at which two orbitals seem to mix, which tends to be too high."}, {"member": "(0/-1)", "note": "It lies on site 2 of Ga's 2 kinds (6 O at a mean 2.00 Å in the crystal). Its own record has further notes. r²SCAN's rests on an extended curve."}]}, {"quantity": "the classical barrier to capturing a hole, in eV, where the level is in the gap and the curves give one under 2.5", "methods_and_checks": ["DFT, in supercells of 120 to 224 sites, with the screened hybrid HSE06, r²SCAN with 1/ε∞ of exact exchange (DD-r²SCAN), the middle-range hybrid HISS and plain r²SCAN. Each has its own band edges and its own curves, along the line between the two charges' minima. A small v is a vacancy. These missed their lab check: half of 16 in HSE06 were 0.12 to 2.3 eV where the measured activation energy is under 0.09, so a high one doesn't show that the real capture is slow."], "members": [{"member": "(+1/0)", "note": "It lies on site 2 of Ga's 2 kinds (6 O at a mean 2.00 Å in the crystal). Its own record has further notes. HSE06's and DD-r²SCAN's rest on an extended curve.", "DD-r²SCAN": 0.0}, {"member": "(0/-1)", "note": "It lies on site 2 of Ga's 2 kinds (6 O at a mean 2.00 Å in the crystal). Its own record has further notes. HSE06's, DD-r²SCAN's, HISS's and r²SCAN's rest on an extended curve.", "HISS": 0.0}]}]}